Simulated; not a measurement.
{"series": "The ions of Mn(CO)3X, in the gas", "what_changes": "the ligand X", "about": "These values are gathered from the members' own records, and the series may have further members that aren't given here. A pair of members is compared in the methods that have both. The methods disagree on it if two put it in opposite orders, each by more than any stated margin, and it's otherwise too close to tell if one is within that margin. Signs are counted likewise. A percentage is null where the mean size is within the margin. Agreement between methods doesn't show that they're right.", "quantities": [{"quantity": "the vertical ionisation energy, in eV", "methods_and_checks": ["Single points in PySCF, in a triple-zeta basis with diffuse functions (quadruple zeta for CCSD(T)), on ωB97X-D3(BJ) structures, with a shared spin–orbit shift and, unless the value is vertical, zero-point energy. A member may never have been made. The check that follows covers only the members that are marked as within it. On 24 measured vertical ionisation energies of transition metals' compounds (d⁰ and d¹⁰ halides and oxides, metallocenes and two carbonyls), ωB97M-V is off by a mean of 0.22 eV (2.3%), which passes the limit of 5% that was set beforehand, as do its trends."], "members": [{"member": "Mn(MeCp)(CO)3 (X = MeCp, methylcyclopentadienyl)", "note": "The double hybrid lies 0.66 eV outside the other functionals' range for this value. Either side may be wrong, as where one determinant describes a species badly.", "ωB97M-V": 7.72, "PBE0-D3(BJ)": 7.81, "r²SCAN-D4": 7.97, "B2GP-PLYP-D3(BJ)": 8.64}, {"member": "MnH(CO)3 (X = H)", "note": "The methods disagree on the spin of MnH(CO)3: the singlet is lower in B2GP-PLYP-D3(BJ), by up to 0.39 eV. The relaxed MnH(CO)3 is taken as the triplet in every method. In the reference determinant of CCSD(T), MnH(CO)3 is a mixture of spins (⟨S²⟩ is 2.23, against 2.00 for a pure triplet), which makes CCSD(T) and B2GP-PLYP-D3(BJ) less sure.", "ωB97M-V": 7.4, "PBE0-D3(BJ)": 7.61, "r²SCAN-D4": 7.99, "B2GP-PLYP-D3(BJ)": 7.55, "CCSD(T)": 7.48}, {"member": "MnMe(CO)3 (X = Me)", "note": "The methods disagree on the spin of MnMe(CO)3: the triplet is lower in PBE0-D3(BJ), by up to 0.04 eV. The relaxed MnMe(CO)3 is taken as the singlet in every method.", "ωB97M-V": 8.29, "PBE0-D3(BJ)": 8.39, "r²SCAN-D4": 8.58, "B2GP-PLYP-D3(BJ)": 9.13, "CCSD(T)": 8.6}, {"member": "MnCl(CO)3 (X = Cl)", "note": "The double hybrid lies 0.68 eV outside the other functionals' range for this value. Either side may be wrong, as where one determinant describes a species badly.", "ωB97M-V": 9.24, "PBE0-D3(BJ)": 9.3, "r²SCAN-D4": 9.39, "B2GP-PLYP-D3(BJ)": 10.08, "CCSD(T)": 9.49}, {"member": "MnBr(CO)3 (X = Br)", "note": "The double hybrid lies 0.62 eV outside the other functionals' range for this value. Either side may be wrong, as where one determinant describes a species badly.", "ωB97M-V": 9.12, "PBE0-D3(BJ)": 9.14, "r²SCAN-D4": 9.26, "B2GP-PLYP-D3(BJ)": 9.88, "CCSD(T)": 9.34}, {"member": "MnI(CO)3 (X = I)", "note": "The double hybrid lies 0.61 eV outside the other functionals' range for this value. Either side may be wrong, as where one determinant describes a species badly. The quintet of MnI(CO)3 lies too close to its singlet to be sure of its spin.", "ωB97M-V": 8.96, "PBE0-D3(BJ)": 8.93, "r²SCAN-D4": 9.01, "B2GP-PLYP-D3(BJ)": 9.62, "CCSD(T)": 9.08}, {"member": "Mn(NH2)(CO)3 (X = NH2, amido)", "ωB97M-V": 8.23, "PBE0-D3(BJ)": 8.33, "r²SCAN-D4": 8.47, "B2GP-PLYP-D3(BJ)": 9.0, "CCSD(T)": 8.46}, {"member": "Mn(OH)(CO)3 (X = OH, hydroxo)", "note": "The double hybrid lies 0.63 eV outside the other functionals' range for this value. Either side may be wrong, as where one determinant describes a species badly.", "ωB97M-V": 8.69, "PBE0-D3(BJ)": 8.8, "r²SCAN-D4": 8.95, "B2GP-PLYP-D3(BJ)": 9.57, "CCSD(T)": 8.98}], "agreement": {"margin": 0.05, "all methods": {"on_each_member's_sign": {"agree": 8, "disagree": 0}, "on_each_pair's_order": {"agree": 26, "disagree": 0, "too_close_to_tell": 2}}, "PBE0-D3(BJ) against ωB97M-V": {"on_each_member's_sign": {"agree": 8, "disagree": 0}, "on_each_pair's_order": {"agree": 28, "disagree": 0}, "mean_difference": 0.0825, "mean_absolute_difference_as_percent_of_the_mean_size": 1.1, "mean_absolute_difference_in_changes_between_members_as_percent_of_their_mean_size": 10.1}, "r²SCAN-D4 against ωB97M-V": {"on_each_member's_sign": {"agree": 8, "disagree": 0}, "on_each_pair's_order": {"agree": 27, "disagree": 0, "too_close_to_tell": 1}, "mean_difference": 0.246, "mean_absolute_difference_as_percent_of_the_mean_size": 2.9, "mean_absolute_difference_in_changes_between_members_as_percent_of_their_mean_size": 21.7}, "B2GP-PLYP-D3(BJ) against ωB97M-V": {"on_each_member's_sign": {"agree": 8, "disagree": 0}, "on_each_pair's_order": {"agree": 27, "disagree": 0, "too_close_to_tell": 1}, "mean_difference": 0.728, "mean_absolute_difference_as_percent_of_the_mean_size": 8.6, "mean_absolute_difference_in_changes_between_members_as_percent_of_their_mean_size": 30.3}, "CCSD(T) against ωB97M-V": {"on_each_member's_sign": {"agree": 7, "disagree": 0}, "on_each_pair's_order": {"agree": 21, "disagree": 0}, "mean_difference": 0.214, "mean_absolute_difference_as_percent_of_the_mean_size": 2.5, "mean_absolute_difference_in_changes_between_members_as_percent_of_their_mean_size": 13.3}}}, {"quantity": "the adiabatic ionisation energy, in eV", "methods_and_checks": ["Single points in PySCF, in a triple-zeta basis with diffuse functions (quadruple zeta for CCSD(T)), on ωB97X-D3(BJ) structures, with a shared spin–orbit shift and, unless the value is vertical, zero-point energy. A member may never have been made. Each ion has the lowest form that any start reached. Other isomers weren't searched for, and may lie lower. The check that follows covers only the members that are marked as within it. On 23 measured adiabatic ionisation energies of transition metals' compounds (small oxides, carbonyls, Cp compounds and three monofluorides), ωB97M-V is off by a mean of 0.22 eV (2.9%), which passes the limit of 5% that was set beforehand, as do its trends."], "members": [{"member": "Mn(MeCp)(CO)3 (X = MeCp, methylcyclopentadienyl)", "note": "It's within the check. The double hybrid lies 0.86 eV outside the other functionals' range for this value. Either side may be wrong, as where one determinant describes a species badly.", "ωB97M-V": 7.25, "PBE0-D3(BJ)": 7.49, "r²SCAN-D4": 7.77, "B2GP-PLYP-D3(BJ)": 8.63}, {"member": "MnH(CO)3 (X = H)", "note": "The methods disagree on the spin of MnH(CO)3: the singlet is lower in B2GP-PLYP-D3(BJ), by up to 0.39 eV. The relaxed MnH(CO)3 is taken as the triplet in every method. The methods disagree on the spin of MnH(CO)3⁺: the quartet is lower in PBE0-D3(BJ) and r²SCAN-D4, by up to 0.36 eV. The relaxed MnH(CO)3⁺ is taken as the sextet in every method. Its own record has more doubts.", "ωB97M-V": 6.72, "PBE0-D3(BJ)": 7.27, "B2GP-PLYP-D3(BJ)": 7.03, "CCSD(T)": 6.83}, {"member": "MnMe(CO)3 (X = Me)", "note": "The methods disagree on the spin of MnMe(CO)3: the triplet is lower in PBE0-D3(BJ), by up to 0.04 eV. The relaxed MnMe(CO)3 is taken as the singlet in every method. The methods disagree on the spin of MnMe(CO)3⁺: the quartet is lower in r²SCAN-D4, by up to 0.16 eV. The relaxed MnMe(CO)3⁺ is taken as the sextet in every method. Its own record has more doubts.", "ωB97M-V": 6.37, "PBE0-D3(BJ)": 6.78, "r²SCAN-D4": 7.95, "B2GP-PLYP-D3(BJ)": 7.46, "CCSD(T)": 6.88}, {"member": "MnCl(CO)3 (X = Cl)", "note": "ωB97M-V is 0.49 eV from CCSD(T) for this value, so the main value is unsure. CCSD(T) is unsure, since its triples move it by 1.56 eV for this value.", "ωB97M-V": 6.77, "PBE0-D3(BJ)": 7.18, "r²SCAN-D4": 8.36, "B2GP-PLYP-D3(BJ)": 7.71, "CCSD(T)": 7.26}, {"member": "MnBr(CO)3 (X = Br)", "note": "ωB97M-V is 0.50 eV from CCSD(T) for this value, so the main value is unsure. CCSD(T) is unsure, since its triples move it by 1.56 eV for this value.", "ωB97M-V": 6.75, "PBE0-D3(BJ)": 7.15, "r²SCAN-D4": 8.32, "B2GP-PLYP-D3(BJ)": 7.68, "CCSD(T)": 7.25}, {"member": "MnI(CO)3 (X = I)", "note": "ωB97M-V is 0.53 eV from CCSD(T) for this value, so the main value is unsure. CCSD(T) is unsure, since its triples move it by 1.54 eV for this value. Its own record has more doubts.", "ωB97M-V": 6.71, "PBE0-D3(BJ)": 7.1, "r²SCAN-D4": 8.25, "B2GP-PLYP-D3(BJ)": 7.66, "CCSD(T)": 7.24}, {"member": "Mn(NH2)(CO)3 (X = NH2, amido)", "note": "The methods disagree on the spin of Mn(NH2)(CO)3⁺: the quartet is lower in r²SCAN-D4, by up to 0.14 eV. The relaxed Mn(NH2)(CO)3⁺ is taken as the sextet in every method. ωB97M-V is 0.63 eV from CCSD(T) for this value, so the main value is unsure. Its own record has more doubts.", "ωB97M-V": 6.66, "PBE0-D3(BJ)": 7.13, "r²SCAN-D4": 8.31, "B2GP-PLYP-D3(BJ)": 7.87, "CCSD(T)": 7.3}, {"member": "Mn(OH)(CO)3 (X = OH, hydroxo)", "note": "ωB97M-V is 0.62 eV from CCSD(T) for this value, so the main value is unsure. CCSD(T) is unsure, since its triples move it by 1.70 eV for this value.", "ωB97M-V": 6.75, "PBE0-D3(BJ)": 7.25, "r²SCAN-D4": 8.47, "B2GP-PLYP-D3(BJ)": 7.93, "CCSD(T)": 7.38}]}, {"quantity": "the adiabatic electron affinity, in eV", "methods_and_checks": ["Single points in PySCF, in a triple-zeta basis with diffuse functions (quadruple zeta for CCSD(T)), on ωB97X-D3(BJ) structures, with a shared spin–orbit shift and, unless the value is vertical, zero-point energy. A member may never have been made. Each ion has the lowest form that any start reached. Other isomers weren't searched for, and may lie lower. The check that follows covers only the members that are marked as within it. On 36 measured adiabatic electron affinities of transition metals' compounds (mostly oxides and carbonyls, with only two halides), ωB97M-V is off by a mean of 0.20 eV (9.8%), which passes the limit of 12% that was set beforehand, as do its trends."], "members": [{"member": "Mn(MeCp)(CO)3 (X = MeCp, methylcyclopentadienyl)", "note": "In ωB97M-V the anion lies above the neutral and a free electron, so it's at best metastable. The double hybrid lies 1.25 eV outside the other functionals' range for this value. Either side may be wrong, as where one determinant describes a species badly. In the reference determinant of B2GP-PLYP-D3(BJ), Mn(MeCp)(CO)3⁻ is a mixture of spins (⟨S²⟩ is 1.67, against 0.75 for a pure doublet), which makes B2GP-PLYP-D3(BJ) less sure. Its own record has more doubts.", "B2GP-PLYP-D3(BJ)": -1.41}, {"member": "MnH(CO)3 (X = H)", "note": "The methods disagree on the spin of MnH(CO)3: the singlet is lower in B2GP-PLYP-D3(BJ), by up to 0.39 eV. The relaxed MnH(CO)3 is taken as the triplet in every method. In the reference determinant of CCSD(T), MnH(CO)3 is a mixture of spins (⟨S²⟩ is 2.23, against 2.00 for a pure triplet), which makes CCSD(T) and B2GP-PLYP-D3(BJ) less sure. Its own record has more doubts.", "ωB97M-V": 1.46, "PBE0-D3(BJ)": 1.68, "r²SCAN-D4": 2.0, "B2GP-PLYP-D3(BJ)": 1.29, "CCSD(T)": 1.7}, {"member": "MnMe(CO)3 (X = Me)", "note": "The methods disagree on the spin of MnMe(CO)3: the triplet is lower in PBE0-D3(BJ), by up to 0.04 eV. The relaxed MnMe(CO)3 is taken as the singlet in every method. The double hybrid lies 0.79 eV outside the other functionals' range for this value. Either side may be wrong, as where one determinant describes a species badly. Its own record has more doubts.", "ωB97M-V": 1.52, "PBE0-D3(BJ)": 1.81, "r²SCAN-D4": 1.96, "B2GP-PLYP-D3(BJ)": 0.72, "CCSD(T)": 1.72}, {"member": "MnCl(CO)3 (X = Cl)", "note": "In the reference determinant of CCSD(T), MnCl(CO)3⁻ is a mixture of spins (⟨S²⟩ is 1.19, against 0.75 for a pure doublet), which makes CCSD(T) and B2GP-PLYP-D3(BJ) less sure.", "ωB97M-V": 1.88, "PBE0-D3(BJ)": 2.16, "r²SCAN-D4": 2.29, "B2GP-PLYP-D3(BJ)": 1.34, "CCSD(T)": 2.07}, {"member": "MnBr(CO)3 (X = Br)", "note": "In the reference determinant of CCSD(T), MnBr(CO)3⁻ is a mixture of spins (⟨S²⟩ is 1.18, against 0.75 for a pure doublet), which makes CCSD(T) and B2GP-PLYP-D3(BJ) less sure.", "ωB97M-V": 1.95, "PBE0-D3(BJ)": 2.22, "r²SCAN-D4": 2.34, "B2GP-PLYP-D3(BJ)": 1.46, "CCSD(T)": 2.14}, {"member": "MnI(CO)3 (X = I)", "note": "The quintet of MnI(CO)3 lies too close to its singlet to be sure of its spin. In the reference determinant of CCSD(T), MnI(CO)3⁻ is a mixture of spins (⟨S²⟩ is 1.17, against 0.75 for a pure doublet), which makes CCSD(T) and B2GP-PLYP-D3(BJ) less sure.", "ωB97M-V": 2.07, "PBE0-D3(BJ)": 2.31, "r²SCAN-D4": 2.42, "B2GP-PLYP-D3(BJ)": 1.64, "CCSD(T)": 2.23}, {"member": "Mn(NH2)(CO)3 (X = NH2, amido)", "note": "The double hybrid lies 0.76 eV outside the other functionals' range for this value. Either side may be wrong, as where one determinant describes a species badly. In the reference determinant of CCSD(T), Mn(NH2)(CO)3⁻ is a mixture of spins (⟨S²⟩ is 1.10, against 0.75 for a pure doublet), which makes CCSD(T) and B2GP-PLYP-D3(BJ) less sure.", "ωB97M-V": 1.42, "PBE0-D3(BJ)": 1.7, "r²SCAN-D4": 1.84, "B2GP-PLYP-D3(BJ)": 0.66, "CCSD(T)": 1.63}, {"member": "Mn(OH)(CO)3 (X = OH, hydroxo)", "note": "The double hybrid lies 0.87 eV outside the other functionals' range for this value. Either side may be wrong, as where one determinant describes a species badly. In the reference determinant of CCSD(T), Mn(OH)(CO)3⁻ is a mixture of spins (⟨S²⟩ is 1.18, against 0.75 for a pure doublet), which makes CCSD(T) and B2GP-PLYP-D3(BJ) less sure.", "ωB97M-V": 1.34, "PBE0-D3(BJ)": 1.62, "r²SCAN-D4": 1.73, "B2GP-PLYP-D3(BJ)": 0.47, "CCSD(T)": 1.47}]}, {"quantity": "the peak of the total cross section for ionisation by electrons, in Å²", "methods_and_checks": ["The binary-encounter-Bethe (BEB) model, on PySCF's Hartree–Fock orbitals with its threshold moved to DFT's ionisation energy, or on G₀W₀'s levels from ωB97X-D3(BJ). Both have core potentials beyond Ne. On 1 measured peak cross section of a transition metal's compound, BEB on Hartree–Fock's levels is off by 0.30 Å² (2.0%), but that is too few to judge."], "members": [{"member": "Mn(MeCp)(CO)3 (X = MeCp, methylcyclopentadienyl)", "BEB on Hartree–Fock's levels": 23.9, "BEB on G₀W₀'s levels": 27.3}, {"member": "MnH(CO)3 (X = H)", "note": "The methods disagree on the spin of MnH(CO)3: the singlet is lower in B2GP-PLYP-D3(BJ), by up to 0.39 eV. The relaxed MnH(CO)3 is taken as the triplet in every method. In the reference determinant of CCSD(T), MnH(CO)3 is a mixture of spins (⟨S²⟩ is 2.23, against 2.00 for a pure triplet), which makes CCSD(T) and B2GP-PLYP-D3(BJ) less sure.", "BEB on Hartree–Fock's levels": 11.4, "BEB on G₀W₀'s levels": 13.8}, {"member": "MnMe(CO)3 (X = Me)", "note": "The methods disagree on the spin of MnMe(CO)3: the triplet is lower in PBE0-D3(BJ), by up to 0.04 eV. The relaxed MnMe(CO)3 is taken as the singlet in every method.", "BEB on Hartree–Fock's levels": 13.9, "BEB on G₀W₀'s levels": 16.5}, {"member": "MnCl(CO)3 (X = Cl)", "BEB on Hartree–Fock's levels": 13.0, "BEB on G₀W₀'s levels": 15.6}, {"member": "MnBr(CO)3 (X = Br)", "BEB on Hartree–Fock's levels": 14.5, "BEB on G₀W₀'s levels": 16.1}, {"member": "MnI(CO)3 (X = I)", "note": "The quintet of MnI(CO)3 lies too close to its singlet to be sure of its spin.", "BEB on Hartree–Fock's levels": 15.7, "BEB on G₀W₀'s levels": 17.1}, {"member": "Mn(NH2)(CO)3 (X = NH2, amido)", "BEB on Hartree–Fock's levels": 13.3, "BEB on G₀W₀'s levels": 16.0}, {"member": "Mn(OH)(CO)3 (X = OH, hydroxo)", "BEB on Hartree–Fock's levels": 12.4, "BEB on G₀W₀'s levels": 15.0}], "agreement": {"BEB on G₀W₀'s levels against BEB on Hartree–Fock's levels": {"on_each_member's_sign": {"agree": 8, "disagree": 0}, "on_each_pair's_order": {"agree": 27, "disagree": 1}, "mean_difference": 2.41, "mean_absolute_difference_as_percent_of_the_mean_size": 16.3, "mean_absolute_difference_in_changes_between_members_as_percent_of_their_mean_size": 18.4}}}, {"quantity": "the mean static electronic polarisability, in Å³", "methods_and_checks": ["ωB97M-V without its VV10 term, in PySCF, with all electrons in x2c-TZVPPall and diffuse functions. The polarisability is the electronic part alone, from the dipole in small static fields. The check that follows covers only the members that are marked as within it. On 16 measured polarisabilities (of hydrides, halides, three metallocenes and OsO4), ωB97M-V is off by a mean of 0.31 Å³ (3.6%), which passes the limit of 6% that was set beforehand, as do its trends."], "members": [{"member": "Mn(MeCp)(CO)3 (X = MeCp, methylcyclopentadienyl)", "ωB97M-V": 19.7}, {"member": "MnH(CO)3 (X = H)", "note": "The methods disagree on the spin of MnH(CO)3: the singlet is lower in B2GP-PLYP-D3(BJ), by up to 0.39 eV. The relaxed MnH(CO)3 is taken as the triplet in every method. In the reference determinant of CCSD(T), MnH(CO)3 is a mixture of spins (⟨S²⟩ is 2.23, against 2.00 for a pure triplet), which makes CCSD(T) and B2GP-PLYP-D3(BJ) less sure.", "ωB97M-V": 12.5}, {"member": "MnMe(CO)3 (X = Me)", "note": "The methods disagree on the spin of MnMe(CO)3: the triplet is lower in PBE0-D3(BJ), by up to 0.04 eV. The relaxed MnMe(CO)3 is taken as the singlet in every method.", "ωB97M-V": 13.4}, {"member": "MnCl(CO)3 (X = Cl)", "ωB97M-V": 13.1}, {"member": "MnBr(CO)3 (X = Br)", "ωB97M-V": 14.4}, {"member": "MnI(CO)3 (X = I)", "note": "The quintet of MnI(CO)3 lies too close to its singlet to be sure of its spin.", "ωB97M-V": 16.7}, {"member": "Mn(NH2)(CO)3 (X = NH2, amido)", "ωB97M-V": 12.8}, {"member": "Mn(OH)(CO)3 (X = OH, hydroxo)", "ωB97M-V": 11.6}]}]}